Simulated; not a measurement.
{"formula": "Ti3CTe3", "space_group": "P2_1/m", "property": "relaxed structure and formation energy", "method": {"name": "r²SCAN", "program": "dft", "known_error": "On layered and molecular crystals in our tests, it missed measured formation enthalpies by 0.09 eV per atom on average, and without dispersion forces made volumes 4% too large. Its competing phases and elements may have used any of our builds. Put on one zero, their energies agreed within 0.13 meV per atom in nine of ten, but about one magnetic run in fifty ended in another state."}, "notes": ["The values with spin–orbit coupling rest on a further run, with no atom moved. All the others leave it out.", "The hull is built from a list of measured and predicted phases of these elements, in the same method. Most of those were relaxed by a learned potential and then loosely by DFT, which in a few left the potential's cell as it was.", "In our tests the cohesive energies of 22 transition metals missed by 0.4 eV per atom on average, and a compound carries its elements' errors in proportion.", "The states at the Fermi level are averaged over about 0.1 eV.", "A label such as Ti1 counts that element's sites, in the structure's order.", "The formation energy is relative to ω-Ti (lower in r²SCAN than its usual form), graphite and trigonal Te.", "Our list of phases has no other structure of this formula, so none was compared."], "caution": "Some of these results are doubtful; see the notes after them.", "structure": {"cell": {"a": 7.725, "b": 3.451, "c": 11.161, "beta": 92.56}, "sites": [["Ti", "2e", 0.0843, 0.25, 0.4099], ["Ti", "2e", 0.1115, 0.25, 0.7908], ["Ti", "2e", 0.716, 0.25, 0.3895], ["C", "2e", 0.1102, 0.25, 0.6041], ["Te", "2e", 0.1366, 0.25, 0.1489], ["Te", "2e", 0.6234, 0.25, 0.6165], ["Te", "2e", 0.6273, 0.25, 0.1454]], "relaxed_in": "r²SCAN", "before_relaxation": {"source": "a guess, made by putting other elements into a known structure and scaling its cell", "space_group": "P2_1/m", "cell": {"a": 7.411, "b": 3.671, "c": 10.18, "beta": 92.33}, "sites": [["Ti", "2e", 0.1129, 0.25, 0.3712], ["Ti", "2e", 0.15, 0.25, 0.8819], ["Ti", "2e", 0.6317, 0.25, 0.3626], ["C", "2e", 0.1313, 0.25, 0.6309], ["Te", "2e", 0.0888, 0.25, 0.123], ["Te", "2e", 0.6244, 0.25, 0.618], ["Te", "2e", 0.6446, 0.25, 0.1248]]}}, "values": {"formation_energy_eV_per_atom": -0.807, "energy_above_hull_meV_per_atom": 87, "cohesive_energy_eV_per_atom": 4.88, "band_gap_eV": 0.0, "states_at_fermi_level_per_eV_per_atom": 0.37, "unenhanced_sommerfeld_coefficient_mJ_per_K2_per_mol_of_atoms": 0.87, "density_g_per_cm3": 6.02, "volume_Å3_per_atom": 21.23, "magnetic_order": "none", "formation_energy_with_spin_orbit_eV_per_atom": -0.803, "band_gap_with_spin_orbit_eV": 0.0, "states_at_fermi_level_with_spin_orbit_per_eV_per_atom": 0.37, "dimensions_of_bonding": 2, "is_polar": false, "nearest_neighbours_Å": {"Ti–C": 2.08, "Ti–Te": 2.66}, "neighbours": {"Ti1": "3 C (1 at 2.17 and 2 at 2.29 Å), 7 Ti at 2.84 to 3.17 Å and 3 Te (2 at 2.87 and 1 at 2.96 Å) [TiC₃Te₃ octahedron, angles 74 to 98°]", "Ti2": "1 C at 2.08 Å, 4 Te (2 at 2.69 and 2 at 2.73 Å) and 6 Ti (2 at 3.01, 2 at 3.16 and 2 at 3.45 Å)", "Ti3": "2 C at 2.19 Å (104° apart), 4 Te (1 at 2.66, 1 at 2.78 and 2 at 3.14 Å) and 5 Ti (1 at 2.84, 2 at 3.01 and 2 at 3.17 Å) [TiC₂Te₄ octahedron, uneven bonds, angles 67 to 104°]", "C": "6 Ti at 2.08 to 2.29 Å", "Te1": "3 Ti (2 at 2.69 and 1 at 2.96 Å)", "Te2": "5 Ti (1 at 2.66, 2 at 2.87 and 2 at 3.14 Å)", "Te3": "3 Ti (2 at 2.73 and 1 at 2.78 Å)"}, "lowest_mixture_of_other_formulas": [{"formula": "Ti5Te8", "space_group": "C2/m", "share_of_atoms": 0.696, "formation_energy_eV_per_atom": -0.856, "structure_is_from": "the Materials Project"}, {"formula": "Ti6C5", "space_group": "C2/m", "share_of_atoms": 0.196, "formation_energy_eV_per_atom": -0.984, "structure_is_from": "Alexandria"}, {"formula": "TiC", "space_group": "Fm-3m", "share_of_atoms": 0.107, "formation_energy_eV_per_atom": -0.98, "structure_is_from": "the Materials Project"}], "energy_above_that_mixture_meV_per_atom": 87}, "notes_on_the_results": {"notes": ["DFT reaches this structure both by itself and after a learned potential has taken the relaxation's first steps. No distortion of lower symmetry was looked for, except any that an order of spins or orbitals brings, so the crystal may be unstable against one.", "The crystal's relaxation moved far from the starting structure.", "Through its 3 C and 3 Te, Ti1 shares edges with 10 Ti, and corners with 5 Ti (Ti–C/Te–Ti 172 to 176°). Through its 1 C and 4 Te, Ti2 shares edges with 6 Ti, and a corner with 1 Ti (Ti–C–Ti 175°). Through its 2 C and 4 Te, Ti3 shares edges with 10 Ti, and corners with 4 Ti (Ti–C/Te–Ti 172 to 176°).", "The strongest bonds, judged by their lengths, form layers, and the shortest contact between those is Ti–Te at 3.99 Å.", "No lower state came from starting with parallel or opposed spins."]}, "run_times": {"relaxation_and_ground_state": ["The learned potential PET-MAD, first guess at the structure, which DFT may not use (14 atoms): 15 s on 4 vCPUs (AMD EPYC).", "r²SCAN single point, 5 runs (14 atoms): from 19 s (30 k-points, spin-polarised) to 32 s (36 k-points, spin-polarised) on 4 vCPUs, summing to 2.2 min.", "r²SCAN single point, 8 runs (spin-polarised, light settings): from 8 s (14 atoms, 120 k-points) to 26 s (28 atoms, 60 k-points) on 16 vCPUs, summing to 2.0 min.", "r²SCAN relaxation, 5 runs (14 atoms): from 7 s (48 k-points, 5 steps) to 45 s (60 k-points, spin-polarised, 11 steps) on 16 vCPUs (AMD EPYC), summing to 2.2 min.", "r²SCAN single point with band energies (14 atoms, 144 k-points, bands at 234 k-points): 18 s on 16 vCPUs (Intel Xeon).", "r²SCAN single point with density of states (14 atoms, 72 k-points, 576-point k-mesh for the density of states): 19 s on 16 vCPUs (AMD EPYC).", "r²SCAN+SOC single point with density of states (14 atoms, 72 k-points, 576-point k-mesh for the density of states): 48 s on 16 vCPUs (AMD EPYC).", "Together these used 99 vCPU-minutes."]}}